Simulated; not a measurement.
{"formula": "Ca2N", "space_group": "R-3m", "property": "relaxed structure and ground state", "method": {"name": "RPBE", "program": "dft", "in_general": "The crystal is relaxed with density functional theory in a plane-wave PAW code, using RPBE, a GGA functional, with spin. DFT starts from a learned potential's guess (PET-MAD or PET-OMat) where that lies near the starting structure, and from the starting structure too where the guess goes far. A few collinear magnetic orders are tried wherever a moment survives, and the relaxation keeps the starting symmetry unless such an order lowers it. All this is at 0 K, for perfectly ordered crystals, without zero-point energy, spin–orbit coupling, a Hubbard U or long-range dispersion forces."}, "structure": {"cell": {"a": 3.649, "c": 19.527}, "sites": [["Ca", "6c", 0, 0, 0.2688], ["N", "3a", 0, 0, 0]], "relaxed_in": "RPBE", "starting_structure": "a measured one from the Crystallography Open Database", "before_relaxation": {"space_group": "R-3m", "cell": {"a": 3.627, "c": 18.972}, "sites": [["Ca", "6c", 0, 0, 0.2663], ["N", "3a", 0, 0, 0]]}}, "values": {"volume_Å3_per_atom": 25.02, "density_g_per_cm3": 2.08, "formation_energy_eV_per_atom": -0.623, "band_gap_eV": 0.0, "magnetic_order": "none"}, "measured": ["Measured at 298 K: a = 3.627 Å and c = 18.972 Å (Baker et al., Acta Crystallographica E, 2001; COD 2200084). The relaxed volume is 4.2% larger. In the measured cell, the relaxed fractional coordinates put every atom within 0.05 Å of its measured place."], "notes_on_the_results": {"notes": ["Relaxed Ca₂N: space group R-3m, 3 atoms in the primitive cell, 25.02 Å³ per atom, 2.08 g/cm³", "Neighbours: Ca has 3 N at 2.46 Å [CaN₃, with angles of 96°]. N has 6 Ca at 2.46 Å [NCa₆ octahedron, angles 84 to 96°]. The shortest Ca–Ca distance is 3.29 Å.", "The strongest bonds, judged by their lengths, form layers, and the shortest contact between those is Ca–Ca at 4.51 Å.", "Formation energy: −0.623 eV per atom, from fcc Ca (space group Fm-3m) and N₂ molecules.", "Magnetism: no moments survive from a start with parallel spins. The first, coarse run had moments, which died in the relaxation.", "Band gap (RPBE): none, so it is a metal. The density of states at the Fermi level, averaged over about 0.1 eV, is 0.30 per eV per atom."]}, "run_times": {"this_calculation": ["RPBE single point, 3 runs (3 atoms): from 4 s (196 k-points, spin-polarised) to 6 s (500 k-points, spin-polarised, light settings) on 4 vCPUs, summing to 14 s.", "RPBE relaxation, 2 runs (3 atoms): 8 s (578 k-points, spin-polarised, 7 steps) and 19 s (2,916 k-points, 5 steps) on 4 vCPUs (AMD EPYC).", "RPBE single point with band energies (3 atoms, 578 k-points, bands at 300 k-points): 10 s on 4 vCPUs (AMD EPYC).", "Together these used 3.4 vCPU-minutes."]}}